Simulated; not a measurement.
{"formula": "TlCl4", "space_group": "C2/m", "property": "orbital make-up of the electronic states", "method": {"name": "r²SCAN+rVV10, with Löwdin's projections of the states", "program": "our DFT code", "known_error": "In our tests on 61 crystals, our DFT code and VASP agreed within 0.05 eV on a centre and 1 point on a share nine times in ten, but another choice of orbitals often changes a share by 10 to 60% of itself, and typically moves a centre by 0.1 eV, or by 0.3 for an early metal's d and 0.7 for a metal's p."}, "notes": ["Our DFT code projects the states on free atoms' orbitals, made orthogonal by Löwdin's method, and our own script averages over energy, so counts and shares are approximate.", "A shell's centre is the mean energy of the middle 80% of its filled states, over all its element's atoms, and its marks are the means around their 10% and 90% points. Its count includes its share of the bonds, so a formally empty shell has one too.", "Energies are from the valence-band top, and states are counted down to −17 eV. A shell may have gaps between its marks, so its centre is a mean and needn't be a level. Weight in a distant band can pull a mark far out, and the centre too.", "The shares of the highest filled and the lowest empty state are means over any states that are degenerate with them. Those within 0.3 eV can differ, since a flatter band nearby can outweigh that state.", "The rest of the states lies in shells that aren't named, such as most elements' outer s, or in no orbital, as between the atoms.", "These states are calculated without spin–orbit coupling, which would split Tl 6p.", "The remaining notes are on the crystal's structure and ground state.", "The gap of a halide in r²SCAN+rVV10 is typically 25 to 35% too narrow, by our tests."], "structure": {"cell": {"a": 6.583, "b": 11.387, "c": 8.793, "beta": 102.04}, "sites": [["Tl", "4g", 0, 0.1673, 0], ["Cl", "4i", 0.1059, 0, 0.8288], ["Cl", "4i", 0.3517, 0, 0.5085], ["Cl", "8j", 0.1277, 0.3239, 0.8256]], "relaxed_in": "r²SCAN+rVV10", "starting_structure": "a calculated one from the Open Quantum Materials Database"}, "values": {"filled_shells": {"Tl 6s": {"electrons_per_atom": 1.0, "centre_eV": -6.13, "lower_mark_eV": -12.5, "upper_mark_eV": -5.4}, "Tl 6p": {"electrons_per_atom": 1.3, "centre_eV": null, "lower_mark_eV": null, "upper_mark_eV": -2.3}, "Cl 3p": {"electrons_per_atom": 5.2, "centre_eV": -1.96, "lower_mark_eV": -4.4, "upper_mark_eV": -0.6}}, "shares_within_0.3_eV_of_the_valence_band_top_percent": {"Cl 3p": 99}, "shares_within_0.3_eV_of_the_conduction_band_bottom_percent": {"Cl 3p": 50, "Tl 6s": 46, "the rest": 4}, "shares_of_the_highest_filled_state_percent": {"Cl 3p": 99, "the rest": 1}, "shares_of_the_lowest_empty_state_percent": {"Tl 6s": 47, "Cl 3p": 47, "the rest": 6}}, "ground_state": {"method": "r²SCAN+rVV10", "program": "our DFT code", "energy_above_hull_meV_per_atom": 37, "magnetic_order": "none"}, "notes_on_the_results": {"notes": ["Part of Tl 6p lies far down, among the s bands, which pull its lower mark down to −14.6 eV, and can pull its centre too, which comes out at −7.28 eV, so neither is given as a value."]}, "run_times": {"this_property": ["Our DFT code, r²SCAN+rVV10 single point with density of states (10 atoms, 75 k-points, 700-point k-mesh for the density of states): 37 s on 16 vCPUs (Intel Xeon)."]}}